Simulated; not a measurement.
{"series": "Ru on Al's site in different crystals, at a charge of +1, as a scatterer of heat", "what_changes": "the host, in order of its own conductivity", "about": "These values are gathered from the members' own records, and the series may have further members that aren't given here. A pair of members is compared in the methods that have both. The methods disagree on it if two put it in opposite orders, each by more than any stated margin, and it's otherwise too close to tell if one is within that margin. Signs are counted likewise. A percentage is null where the mean size is within the margin. Agreement between methods doesn't show that they're right.", "quantities": [{"quantity": "the thermal resistivity that 1e20 defects per cm³ add at 300 K, in m K/kW", "methods_and_checks": ["Each value is from VASP's force constants in that method, our T-matrix for one defect, and phono3py's Boltzmann equation, with our own sum over the three lowest branches. HSE06 and PBEsol take part of their force constants from r²SCAN, so the three aren't independent. Scattering by free carriers is left out, and for dopants that give them the measured added resistivity is typically four times r²SCAN's. For other impurities r²SCAN's is typically off by a factor of 1.6, either way. Both missed our pass mark of 1.5. Defects nearly always lower the conductivity, so the tally of signs says little here."], "members": [{"member": "AlAs", "r²SCAN": 12.3, "HSE06": 11.8, "PBEsol": 12.3}, {"member": "AlP", "r²SCAN": 10.3, "HSE06": 10.3, "PBEsol": 11.2}, {"member": "AlN", "r²SCAN": 5.01, "HSE06": 4.95, "PBEsol": 5.64}], "agreement": {"all methods": {"on_each_member's_sign": {"agree": 3, "disagree": 0}, "on_each_pair's_order": {"agree": 3, "disagree": 0}}, "HSE06 against r²SCAN": {"on_each_member's_sign": {"agree": 3, "disagree": 0}, "on_each_pair's_order": {"agree": 3, "disagree": 0}, "mean_difference": -0.187, "mean_absolute_difference_as_percent_of_the_mean_size": 2.0, "mean_absolute_difference_in_changes_between_members_as_percent_of_their_mean_size": 6.9}, "PBEsol against r²SCAN": {"on_each_member's_sign": {"agree": 3, "disagree": 0}, "on_each_pair's_order": {"agree": 3, "disagree": 0}, "mean_difference": 0.51, "mean_absolute_difference_as_percent_of_the_mean_size": 5.5, "mean_absolute_difference_in_changes_between_members_as_percent_of_their_mean_size": 12.3}}}, {"quantity": "the fall in the conductivity, as a mean over directions, at 300 K with 1e20 defects per cm³, in per cent", "methods_and_checks": ["Each value is from VASP's force constants in that method, our T-matrix for one defect, and phono3py's Boltzmann equation, with our own sum over the three lowest branches. HSE06 and PBEsol take part of their force constants from r²SCAN, so the three aren't independent. Scattering by free carriers is left out, and for dopants that give them the measured added resistivity is typically four times r²SCAN's. For other impurities r²SCAN's is typically off by a factor of 1.6, either way. Both missed our pass mark of 1.5. Defects nearly always lower the conductivity, so the tally of signs says little here."], "members": [{"member": "AlAs", "r²SCAN": 55.1, "HSE06": 54.1, "PBEsol": 46.4}, {"member": "AlP", "r²SCAN": 52.6, "HSE06": 52.4, "PBEsol": 48.7}, {"member": "AlN", "r²SCAN": 63.0, "HSE06": 62.4, "PBEsol": 63.5}], "agreement": {"margin": 1.0, "all methods": {"on_each_member's_sign": {"agree": 3, "disagree": 0}, "on_each_pair's_order": {"agree": 2, "disagree": 1}}, "HSE06 against r²SCAN": {"on_each_member's_sign": {"agree": 3, "disagree": 0}, "on_each_pair's_order": {"agree": 3, "disagree": 0}, "mean_difference": -0.6, "mean_absolute_difference_as_percent_of_the_mean_size": 1.1, "mean_absolute_difference_in_changes_between_members_as_percent_of_their_mean_size": 7.7}, "PBEsol against r²SCAN": {"on_each_member's_sign": {"agree": 3, "disagree": 0}, "on_each_pair's_order": {"agree": 2, "disagree": 1}, "mean_difference": -4.03, "mean_absolute_difference_as_percent_of_the_mean_size": 7.7, "mean_absolute_difference_in_changes_between_members_as_percent_of_their_mean_size": 88.5}}}, {"quantity": "the guest's mean stiffness against being moved alone, as a change in per cent from that of the atom that it replaces", "methods_and_checks": ["Each value is from VASP's force constants in that method, our T-matrix for one defect, and phono3py's Boltzmann equation, with our own sum over the three lowest branches. HSE06 and PBEsol take part of their force constants from r²SCAN, so the three aren't independent. Scattering by free carriers is left out, and for dopants that give them the measured added resistivity is typically four times r²SCAN's. For other impurities r²SCAN's is typically off by a factor of 1.6, either way. Both missed our pass mark of 1.5."], "members": [{"member": "AlAs", "r²SCAN": 60.0, "HSE06": 61.0, "PBEsol": 70.0}, {"member": "AlP", "r²SCAN": 60.0, "HSE06": 61.0, "PBEsol": 70.0}, {"member": "AlN", "r²SCAN": -1.0, "HSE06": 5.0, "PBEsol": 7.0}], "agreement": {"margin": 2.0, "all methods": {"on_each_member's_sign": {"agree": 2, "disagree": 0, "too_close_to_tell": 1}, "on_each_pair's_order": {"agree": 2, "disagree": 0, "too_close_to_tell": 1}}, "HSE06 against r²SCAN": {"on_each_member's_sign": {"agree": 2, "disagree": 0, "too_close_to_tell": 1}, "on_each_pair's_order": {"agree": 2, "disagree": 0, "too_close_to_tell": 1}, "mean_difference": 2.67, "mean_absolute_difference_as_percent_of_the_mean_size": 6.6, "mean_absolute_difference_in_changes_between_members_as_percent_of_their_mean_size": 8.2}, "PBEsol against r²SCAN": {"on_each_member's_sign": {"agree": 2, "disagree": 0, "too_close_to_tell": 1}, "on_each_pair's_order": {"agree": 2, "disagree": 0, "too_close_to_tell": 1}, "mean_difference": 9.33, "mean_absolute_difference_as_percent_of_the_mean_size": 23.1, "mean_absolute_difference_in_changes_between_members_as_percent_of_their_mean_size": 3.3}}}]}